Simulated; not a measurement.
{"formula": "Cs3Rb2NaAs2", "space_group": "P3m1", "property": "relaxed structure and formation energy", "method": {"name": "r²SCAN+rVV10", "program": "dft"}, "notes": ["A learned potential took the relaxation's first steps, and DFT finished it. No distortion of lower symmetry was looked for, except any that an order of spins or orbitals brings, so the crystal may be unstable against one.", "The hull is built from a list of measured and predicted phases of these elements, in the same method. Most of those were relaxed by a learned potential and then loosely by DFT, which in a few left the potential's cell as it was.", "A label such as Cs1 counts that element's sites, in the structure's order.", "The formation energy is relative to bcc Cs, bcc Rb, bcc Na and grey As.", "Our list of phases has no other structure of this formula, so none was compared."], "caution": "Some of these results are doubtful; see the notes after them.", "values": {"formation_energy_eV_per_atom": -0.408, "energy_above_hull_meV_per_atom": 63, "cohesive_energy_eV_per_atom": 1.81, "band_gap_eV": 0.16, "gap_is_direct": false, "least_direct_gap_eV": 0.41, "density_g_per_cm3": 3.62, "volume_Å3_per_atom": 42.61, "magnetic_order": "none", "dimensions_of_bonding": 3, "is_polar": true, "nearest_neighbours_Å": {"Na–As": 2.99, "Cs–As": 3.48, "Rb–As": 3.49, "Cs–Na": 3.75}, "neighbours": {"Cs1": "4 As (1 at 3.48 and 3 at 3.85 Å), 1 Cs at 3.64 Å, 3 Na at 3.75 Å and 3 Rb at 3.84 Å [CsAs₄ tetrahedron, uneven bonds, angles 103 to 115°]", "Cs2": "4 As (1 at 3.64 and 3 at 4.03 Å), 4 Cs (1 at 3.64 and 3 at 4.00 Å) and 3 Rb at 4.04 Å [CsAs₄ tetrahedron, uneven bonds, angles 97 to 120°]", "Cs3": "1 Na at 3.81 Å, 4 As (3 at 3.88 and 1 at 3.95 Å), 3 Cs at 4.00 Å and 3 Rb at 4.01 Å [CsAs₄ tetrahedron, angles 102 to 116°]", "Rb1": "3 As at 3.49 Å [RbAs₃ trigonal plane]", "Rb2": "3 As at 3.50 Å, 3 Na at 3.95 Å and 3 Cs at 4.01 Å", "Na": "1 As at 2.99 Å and 4 Cs (3 at 3.75 and 1 at 3.81 Å)", "As1": "5 Cs (1 at 3.48, 1 at 3.64 and 3 at 3.88 Å) and 3 Rb at 3.50 Å [distorted AsCs₅Rb₃ cube]", "As2": "1 Na at 2.99 Å, 3 Rb at 3.49 Å and 7 Cs (3 at 3.85, 1 at 3.95 and 3 at 4.03 Å)"}, "lowest_mixture_of_other_formulas": [{"formula": "Cs3As", "space_group": "P6_3cm", "share_of_atoms": 0.5, "formation_energy_eV_per_atom": -0.464, "structure_is_from": "the Materials Project"}, {"formula": "Rb2NaAs", "space_group": "P6_3/mmc", "share_of_atoms": 0.5, "formation_energy_eV_per_atom": -0.477, "structure_is_by_analogy": true}], "energy_above_that_mixture_meV_per_atom": 63}, "structure": {"cell": {"a": 6.05, "c": 10.755}, "sites": [["Cs", "1a", 0, 0, 0], ["Cs", "1a", 0, 0, 0.3381], ["Cs", "1b", "1/3", "2/3", 0.5187], ["Rb", "1c", "2/3", "1/3", 0.1492], ["Rb", "1c", "2/3", "1/3", 0.7028], ["Na", "1b", "1/3", "2/3", 0.8734], ["As", "1a", 0, 0, 0.6762], ["As", "1b", "1/3", "2/3", 0.1512]], "relaxed_in": "r²SCAN+rVV10", "before_relaxation": {"source": "a calculated one from the Open Quantum Materials Database", "space_group": "P3m1", "cell": {"a": 6.161, "c": 10.939}, "sites": [["Cs", "1a", 0, 0, 0], ["Cs", "1a", 0, 0, 0.345], ["Cs", "1b", "1/3", "2/3", 0.531], ["Rb", "1c", "2/3", "1/3", 0.1583], ["Rb", "1c", "2/3", "1/3", 0.7144], ["Na", "1b", "1/3", "2/3", 0.8868], ["As", "1a", 0, 0, 0.6783], ["As", "1b", "1/3", "2/3", 0.1571]]}}, "notes_on_the_results": {"notes": ["With a gap as narrow as this crystal's, r²SCAN+rVV10 can put the wrong valley lowest, as it does in Ge.", "No moments survive from a start with parallel spins.", "The band gap is indirect, from H to Γ. The least direct gap lies at Γ.", "In r²SCAN+rVV10, a gap as narrow as this crystal's is often half the real one, or less."], "on_the_method": {"known_error": "On compounds with a large volume per atom in our tests, it missed measured formation enthalpies by 0.06 eV per atom and volumes by 1.7% on average. Its competing phases and elements may have used any of our builds. Put on one zero, their energies agreed within 0.13 meV per atom in nine of ten, but about one magnetic run in fifty ended in another state."}}, "run_times": {"relaxation_and_ground_state": ["The learned potential PET-MAD, first guess at the structure, which DFT may not use (8 atoms): 14 s on 4 vCPUs (Intel Xeon).", "r²SCAN+rVV10 single point, 3 runs (8 atoms): from 15 s (48 k-points, light settings) to 23 s (48 k-points, spin-polarised, light settings) on 4 vCPUs (Intel Xeon), summing to 58 s.", "r²SCAN+rVV10 relaxation, 2 runs (8 atoms): 11 s (144 k-points, 3 steps) and 22 s (75 k-points, 8 steps) on 16 vCPUs (Intel Xeon).", "r²SCAN+rVV10 single point with band energies (8 atoms, 75 k-points, bands at 69 k-points): 13 s on 16 vCPUs (Intel Xeon).", "r²SCAN+rVV10 single point with band energies (8 atoms, 75 k-points, bands at 35 k-points): 31 s on 4 vCPUs (Intel Xeon).", "Together these used 19 vCPU-minutes."]}}